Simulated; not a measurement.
{"title": "HF adding across the Ge–N back bond (to *NH) of (*N)₂(*NH)GeF, on β-Si₃N₄(0001) with 6.0 NH₂ and 6.0 NH per nm²", "sort": "addition across a back bond", "process": "chemical etching, by neutral molecules or atoms in a vacuum, with no ions, light or solvent", "equation": "(*N)₂(*NH)GeF + HF(g) → (*N)₂GeF₂···*NH₂", "notation": "A star marks an atom that is bound to the rest of the solid, a dot a dangling bond, and (g) one molecule or atom in the gas.", "surface": "β-Si₃N₄(0001) with 6.0 NH₂ and 6.0 NH per nm². Ge took the place of the reacting Si atom. On the reacting Ge atom, F took the place of NH₂.", "molecules": ["HF, hydrogen fluoride"], "series": [{"series": "A molecule breaks one of a surface atom's bonds (the proton's relay: none; the surface: β-Si₃N₄(0001) with 6.0 NH₂ and 6.0 NH per nm²; the site: 1; the bond: to *NH (a back bond); the atom's end groups: F; the atom's bonds to the solid: 3; the reacting element: Ge)", "what_changes": "the etchant", "here": "HF"}, {"series": "A molecule breaks one of a surface atom's bonds (the etchant: HF; the surface: β-Si₃N₄(0001) with 6.0 NH₂ and 6.0 NH per nm²; the site: 1; the bond: to *NH (a back bond); the atom's end groups: F; the atom's bonds to the solid: 3; the reacting element: Ge)", "what_changes": "the proton's relay", "here": "none"}, {"series": "A molecule breaks one of a surface atom's bonds (the etchant: HF; the proton's relay: none; the surface: β-Si₃N₄(0001) with 6.0 NH₂ and 6.0 NH per nm²; the site: 1; the bond: to *NH (a back bond); the atom's end groups: F; the atom's bonds to the solid: 3)", "what_changes": "the reacting element", "here": "Ge"}, {"series": "A molecule breaks one of a surface atom's bonds (the etchant: HF; the proton's relay: none; the surface: β-Si₃N₄(0001) with 6.0 NH₂ and 6.0 NH per nm²; the site: 1; the atom's end groups at first: F; the reacting element: Ge; the kind of bond: one to the solid; the earlier steps' gas: HF)", "what_changes": "the number of earlier steps on that atom", "here": "0, (*N)₂(*NH)GeF, bond to *NH (a back bond)"}], "method": {"slab": "The slab was cut from the bulk crystal, with five atomic planes. Its lowest layers are held at the bulk's places, and their cut bonds are capped with H. Its top was annealed with the learned potential PET-MAD-S 1.6, and r²SCAN+rVV10 then chose among several forms. For this record DFT relaxed all but the 60 held atoms of the slab's 157 (GeSi₄₄N₆₈H₄₃F), in a periodic cell of 13.16 by 13.16 Å at 120° (1.50 nm²) that is 25 Å high. The cell's sides and the held atoms' places were set beforehand, with our DFT code, another plane-wave PAW code.", "dft": "Plane-wave PAW DFT in VASP 6.6.1, with a cutoff of 500 eV, the Γ point alone, Gaussian smearing of 0.01 eV and a dipole correction. Each gas is one molecule in a box, at the same cutoff. The PAW datasets are VASP's F_GW_new, Ge_d, H_GW, N_GW_new and Si, whose projectors are applied in real space on slabs. Structures were converged on r²SCAN+rVV10's own forces, to 0.03 eV/Å unless a doubt says otherwise, by our optimiser, in which a learned potential only chooses the next point. Each energy is then a single point from a fresh start, with its total moment held at a whole number. Where a closed shell on a slab had orbitals that polarise easily, or a narrow gap, a start with opposed moments was tried too, and a triplet if that won, if the gap was narrow or, in r²SCAN+rVV10, if one atom had filled and empty levels close together. A molecule with a small gap was tried at other total moments. Other methods began from r²SCAN+rVV10's moments, and on a slab kept an open shell's total. The lowest state is given, and that search can miss a lower one. The values in HSE06-D3(BJ), rev-vdW-DF2 and RPBE are such single points on r²SCAN+rVV10's structures, and not those methods' own minima or saddles. RPBE has no dispersion term, so can put a state that dispersion binds, as it does a large adsorbed molecule, far too high. Short launches in RPBE start each run, seed its spins, and print the charges of r²SCAN+rVV10's orbitals, which they then hold still. Their energies and forces, of which VASP can warn, aren't used. HSE06's exact exchange is on VASP's coarser grid (PRECFOCK = Fast), which by an estimate puts about 1% of such cases off by 0.02 to 0.05 eV, or over 10% of a small value.", "search": "Paths were searched with the potential PET-MAD (PET-MAD-S 1.6, learned from r²SCAN without spin), with D3(BJ) added. From 1 choice of reacting atoms it relaxed 173 poses with the bonds half made, tried to climb from 2 of them to saddles, and drove the bonds from 16 other starts, and found 18 paths, repeats included. 3 of the lowest paths were then tried in DFT. The record gives one that runs downhill from the gas if there is one, and otherwise the lowest, preferring those without side reactions. Each saddle has a negative curvature in DFT, and was followed down on both sides. A lower path, or another reaction altogether, may exist. Any barrier between the gas and the path's start wasn't searched for in DFT. Beside those counts, a second search from 22 new starts, with another learned potential, offered DFT one further path. The lowest product was also sought by a second search, from new starts. Adsorbed forms were then sought again, by 114 relaxations on PET-MAD, this time also keeping those in which a proton passes to a base. Some began on the nearby NH₂ groups, which was only tried for hydrogen halides. DFT relaxed none of the new forms.", "clusters": "A value “on a cluster” is the slab's in HSE06-D3(BJ), plus the named method's less HSE06-D3(BJ)'s on H9F2GeN3Si, which is cut from each structure around the reacting atoms, with H on its 7 cut bonds. A gas is its own cluster. Those runs are PySCF's, all-electron and scalar-relativistic (X2C), with density fitting and no counterpoise correction. The functionals are in x2c-TZVPPall with added diffuse functions, and the VV10 and rVV10 terms are evaluated on densities that were converged without them. CCSD(T) is on restricted Hartree–Fock orbitals in x2c-TZVPPall, with a frozen core, and without the empty natural orbitals that MP2 and HSE06 hardly fill. MP2 adds those orbitals and the step to x2c-QZVPPall with diffuse functions, without extrapolating. Whatever the cluster leaves out, such as most of a molecule's binding by dispersion, stays the hybrid's. As a test of the cut, the change from r²SCAN+rVV10 to HSE06-D3(BJ) in the barrier differs by 0.01 eV between cluster and slab, or 1% of that value. In six steps of deposition, ωB97M-V's values on a cluster lay a mean 0.07 eV (6%) from its values on the whole slab in our DFT code, mostly binding more, and 0.19 eV (25%) for one adsorption.", "zero_point_terms": "They are harmonic, from the vibrations of 9 atoms at and around the reacting bonds, with all the others held. DFT's are from central differences of 0.03 Å, which soften the turning of an X–H, so that a free H₂'s or HF's reads up to about 200i cm⁻¹. "}, "known_errors": ["Where 17 saddles from the same search were set against experiments, mostly for small molecules on silicon and metals, r²SCAN+rVV10's energy from the gas was off by 0.38 eV on average (70% of their mean size), and too low in 16. Against seven measured activation energies of eliminations from silanes, halodisilanes and germanes in the gas, r²SCAN+rVV10 with zero-point terms was off by 0.18 eV on average (8%), and missed our mark on the changes between like reactions (0.28 eV off, or about 100% of their mean size). On those molecules ωB97M-V (7%) and CCSD(T) (5%) met our marks. The highest step of one atom's removal didn't predict the measured activation energies of eight whole etches of Si and SiO₂, and missed our mark. Three of those, all by halogens or their atoms, had a stage for which no path to a stable product was found, and the other five were off by 0.8 eV on average (about 80%). These checks, and any counts of repeated searches, are from calculations in our DFT code, another code. The quickest 26 of 28 steps that were searched afresh in both codes had the same sort of outcome, though in one a search found only a part of the path. Their r²SCAN+rVV10 barriers and other energies differed by a mean 0.018 eV (under 2%), and by at most 0.05 eV but for two reaction energies (0.13 and 0.28 eV), whose searches probably found different products. The other 2 weren't compared.", "In a random 44 steps with a whole barrier, a harder search from another seed moved that by a mean 0.04 eV (3%), and lowered no highest saddle by over 0.05 eV, but in two it found only a barrier 0.3 or 0.5 eV (5 or 48%) higher. Of eight with a partial or stray path, it lowered one by 1.05 eV (75% of those barriers' mean). Of 11 with no barrier, it gave a saddle in one. ", "Energies are electronic ones, extrapolated to no smearing, with no zero-point, thermal or entropy terms and no spin–orbit coupling. They hold for this slab and coverage, and the slab's size wasn't varied for this case.", "A lower adsorbed form may still lie nearby. "], "doubts": ["The crystal's own narrow channels run straight through the slab, to its held back.", "Some of these results are doubtful; see the notes after them."], "reacting_bonds": {"mechanism_searched": "The reacting Ge atom gains F, and its N gains H. The learned potential found no product in which those two stay apart, so they may keep a dative bond (···).", "site_and_mechanism": "directly", "bonds_to_form": ["Ge85–F158", "N99–H159"], "bonds_to_break": ["F158–H159"], "bonds_free_to_break_or_stay": ["Ge85–N99"]}, "outcome": "One saddle was found on the path.", "values": [{"quantity": "barrier", "definition": "The energy of the saddle less that of the adsorbed complex. The path itself starts 0.61 eV above the latter, and no barrier between those two was calculated.", "eV": {"r²SCAN+rVV10": 0.98, "CCSD(T) on a cluster": 1.3, "HSE06-D3(BJ)": 1.13, "rev-vdW-DF2": 1.0, "RPBE": 1.33, "ωB97M-V on a cluster": 1.15}, "agreement": "The slab's 3 methods with dispersion span 0.15 eV, or 15% of r²SCAN+rVV10's value.", "zero_point_term_to_add_eV": {"r²SCAN+rVV10": 0.03}}, {"quantity": "saddle's energy from the gas", "definition": "The energy of the saddle less that of the reactants apart. It's negative where the saddle lies below the gas's level.", "eV": {"r²SCAN+rVV10": 0.19, "CCSD(T) on a cluster": 0.59, "HSE06-D3(BJ)": 0.41, "rev-vdW-DF2": 0.28, "RPBE": 0.84, "ωB97M-V on a cluster": 0.43}, "agreement": "The slab's 3 methods with dispersion agree on the sign, and span 0.22 eV, or 116% of r²SCAN+rVV10's value. RPBE, without dispersion, has the same sign as r²SCAN+rVV10.", "zero_point_term_to_add_eV": {"r²SCAN+rVV10": 0.09}}, {"quantity": "reverse barrier", "definition": "The energy of the saddle less that of the path's end.", "eV": {"r²SCAN+rVV10": 0.42, "CCSD(T) on a cluster": 0.47, "HSE06-D3(BJ)": 0.4, "rev-vdW-DF2": 0.38, "RPBE": 0.39, "ωB97M-V on a cluster": 0.46}, "agreement": "The slab's 3 methods with dispersion span 0.04 eV, or 10% of r²SCAN+rVV10's value.", "zero_point_term_to_add_eV": {"r²SCAN+rVV10": -0.05}}, {"quantity": "adsorption energy", "definition": "The energy of the adsorbed complex less that of the reactants apart. It's negative where the gas binds, before it reacts. Only places near the reacting sites were searched.", "eV": {"r²SCAN+rVV10": -0.78, "CCSD(T) on a cluster": -0.71, "HSE06-D3(BJ)": -0.71, "rev-vdW-DF2": -0.72, "RPBE": -0.49, "ωB97M-V on a cluster": -0.72}, "agreement": "The slab's 3 methods with dispersion agree on the sign, and span 0.07 eV, or 9% of r²SCAN+rVV10's value. RPBE, without dispersion, has the same sign as r²SCAN+rVV10.", "zero_point_term_to_add_eV": {"r²SCAN+rVV10": 0.06}}, {"quantity": "reaction energy", "definition": "The energy of the path's end less that of the reactants apart. It's negative where the step releases energy. The product is the minimum in which this path ends, and may not be the lowest.", "eV": {"r²SCAN+rVV10": -0.23, "CCSD(T) on a cluster": 0.12, "HSE06-D3(BJ)": 0.01, "rev-vdW-DF2": -0.1, "RPBE": 0.45, "ωB97M-V on a cluster": -0.03}, "agreement": "The slab's 3 methods with dispersion lie on both sides of zero, and span 0.24 eV, or 104% of r²SCAN+rVV10's value. RPBE, without dispersion, has the opposite sign to r²SCAN+rVV10. CCSD(T) on a cluster has the opposite sign to r²SCAN+rVV10.", "zero_point_term_to_add_eV": {"r²SCAN+rVV10": 0.14}}], "rate_constants": {"about": "log₁₀ of rates in s⁻¹ over one saddle at one site, by harmonic transition-state theory. Each takes its method's energies, and r²SCAN+rVV10's quantum vibrations of the atoms that the zero-point terms cover, with those under 50 cm⁻¹ raised to that. The spread is that of the methods with dispersion. It isn't the whole error, since tunnelling, other paths, anharmonic motion and the other atoms' entropy are left out. None is given where a barrier is too low for the theory, or from a molecule that the method binds by under 3kT. They haven't been checked against measurements, and aren't rates of growth or etching.", "tables": [{"of": "From the gas over the saddle. It's for a free site and an ideal gas at 1 Torr, and holds while adsorbed molecules mostly desorb again. None is given where they would mostly fill the site.", "rates": [{"celsius": 250, "log10_per_second": {"r²SCAN+rVV10": -0.2, "CCSD(T) on a cluster": -4.1, "HSE06-D3(BJ)": -2.3, "rev-vdW-DF2": -1.1, "RPBE": -6.5, "ωB97M-V on a cluster": -2.5}, "spread_in_decades": 3.9}, {"celsius": 600, "log10_per_second": {"r²SCAN+rVV10": 0.8, "CCSD(T) on a cluster": -1.6, "HSE06-D3(BJ)": -0.5, "rev-vdW-DF2": 0.3, "RPBE": -3.0, "ωB97M-V on a cluster": -0.6}, "spread_in_decades": 2.4}]}, {"of": "From the adsorbed complex over the saddle. The molecule can desorb instead, so this doesn't rank gases by how readily they react.", "rates": [{"celsius": 25, "log10_per_second": {"r²SCAN+rVV10": -4.6, "CCSD(T) on a cluster": -10.1, "HSE06-D3(BJ)": -7.1, "rev-vdW-DF2": -5.0, "RPBE": -10.6, "ωB97M-V on a cluster": -7.6}, "spread_in_decades": 5.5}, {"celsius": 250, "log10_per_second": {"r²SCAN+rVV10": 2.7, "CCSD(T) on a cluster": -0.4, "HSE06-D3(BJ)": 1.3, "rev-vdW-DF2": 2.5, "RPBE": -0.7, "ωB97M-V on a cluster": 1.0}, "spread_in_decades": 3.1}, {"celsius": 600, "log10_per_second": {"r²SCAN+rVV10": 6.6, "CCSD(T) on a cluster": 4.7, "HSE06-D3(BJ)": 5.7, "rev-vdW-DF2": 6.5, "RPBE": 4.6, "ωB97M-V on a cluster": 5.6}, "spread_in_decades": 1.9}]}, {"of": "Backwards from the path's end over the saddle.", "rates": [{"celsius": 25, "log10_per_second": {"r²SCAN+rVV10": 6.4, "CCSD(T) on a cluster": 5.6, "HSE06-D3(BJ)": 6.7, "rev-vdW-DF2": 7.1, "RPBE": 6.9, "ωB97M-V on a cluster": 5.7}, "spread_in_decades": 1.5}, {"celsius": 250, "log10_per_second": {"r²SCAN+rVV10": 9.2, "CCSD(T) on a cluster": 8.8, "HSE06-D3(BJ)": 9.4, "rev-vdW-DF2": 9.6, "RPBE": 9.5, "ωB97M-V on a cluster": 8.9}, "spread_in_decades": 0.8}, {"celsius": 600, "log10_per_second": {"r²SCAN+rVV10": 10.8, "CCSD(T) on a cluster": 10.5, "HSE06-D3(BJ)": 10.9, "rev-vdW-DF2": 11.0, "RPBE": 10.9, "ωB97M-V on a cluster": 10.5}, "spread_in_decades": 0.5}]}]}, "notes": ["A separate search over sites and conformers found no product of this equation alone that lies more than 0.05 eV below this path's."], "states": {"about": "All of these are r²SCAN+rVV10's, unless a key names another method. An atom's number is its place in the cell, and a bonded neighbour is any atom within about 1.3 times the sum of the covalent radii, which at a saddle can be a mere contact. Energies count from the surface before the step, with any arriving gas far away. An imaginary wavenumber is from DFT's curvature along a direction that the optimiser's model gave, so its size is roughly a lower limit. Stiff vibrations are the harmonic ones above 1300 cm⁻¹, of the atoms around the reacting bonds alone. A slab's gap and edges are those of the whole thin slab at its k-points, surface states and underside included, so they aren't the material's own. Where a molecule has no bound empty level, its LUMO is a state of its box. The dipole is the whole cell's, and is positive where its positive end is on top. Bader's charges are from VASP's smooth valence density, in basins that critic2 found, and in tests lay up to 0.23 e from those of our DFT code (about 6% of Si's, and 10% of H's). ", "in_order": [{"state": "the surface before the step", "is": "a minimum", "lengths_Å": {"Ge85–N99": 1.8}, "stiff_vibrations_per_cm": [3377], "bonded_neighbours_Å": {"Ge85": "F157 1.76, N99 1.80, N94 1.81, N79 1.81", "N99": "H132 1.02, Si72 1.72, Ge85 1.80"}, "bader_charges_e": {"Ge85": 2.28, "N99": -1.77}, "gap_eV": {"r²SCAN+rVV10": 3.91, "HSE06-D3(BJ)": 4.38}, "band_edges_from_the_vacuum_eV": {"r²SCAN+rVV10": {"highest_filled": -4.49, "lowest_empty": -0.59}, "HSE06-D3(BJ)": {"highest_filled": -5.09, "lowest_empty": -0.7}}, "dipole_e_Å": 0.54, "angles_deg": {"Ge85–N99–Si72": 124}}, {"state": "the arriving gas", "is": "a molecule of HF", "lengths_Å": {"F158–H159": 0.92}, "stiff_vibrations_per_cm": [4055], "bonded_neighbours_Å": {"F158": "H159 0.92", "H159": "F158 0.92"}, "bader_charges_e": {"F158": -0.77, "H159": 0.77}, "homo_lumo_gap_eV": {"r²SCAN+rVV10": 9.72, "HSE06-D3(BJ)": 10.73}}, {"state": "the adsorbed complex", "is": "a minimum off the path, the lowest that was found with the gas whole, which may lie at another site", "energy_eV": -0.78, "lengths_Å": {"F158–H159": 1.03, "H159–N140": 1.47, "H159–Si89": 2.53}, "stiff_vibrations_per_cm": [2144, 3334], "bonded_neighbours_Å": {"Si89": "N101 1.70, N95 1.71, N83 1.73, N140 1.76", "N140": "H146 1.01, H144 1.02, Si89 1.76", "F158": "H159 1.03", "H159": "F158 1.03"}, "bader_charges_e": {"Si89": 3.1, "N140": -1.62, "F158": -0.81, "H159": 0.69, "sum over the atoms from the gas": -0.12}, "gap_eV": {"r²SCAN+rVV10": 4.13, "HSE06-D3(BJ)": 4.71}, "dipole_e_Å": 0.05}, {"state": "the path's start", "is": "a minimum", "energy_eV": -0.17, "lengths_Å": {"Ge85–F158": 3.19, "N99–H159": 1.75, "F158–H159": 0.97, "Ge85–N99": 1.83}}, {"state": "the saddle", "is": "a saddle", "energy_eV": 0.19, "lengths_Å": {"Ge85–F158": 2.42, "N99–H159": 1.06, "F158–H159": 1.47, "Ge85–N99": 1.91}, "angles_deg": {"H159–F158–Ge85": 63, "N99–Ge85–F158": 66, "F158–H159–N99": 141, "Ge85–N99–H159": 90}, "stiff_vibrations_per_cm": [1539, 2719, 3164], "bonded_neighbours_Å": {"Ge85": "F157 1.76, N94 1.81, N79 1.81, N99 1.91", "N99": "H132 1.03, H159 1.06, Si72 1.79, Ge85 1.91", "F158": "none", "H159": "N99 1.06"}, "bader_charges_e": {"Ge85": 2.29, "N99": -1.71, "F158": -0.81, "H159": 0.58, "sum over the atoms from the gas": -0.23}, "gap_eV": {"r²SCAN+rVV10": 4.0, "HSE06-D3(BJ)": 4.63}, "dipole_e_Å": 0.24}, {"state": "the path's end", "is": "a minimum", "energy_eV": -0.23, "lengths_Å": {"Ge85–F158": 1.84, "N99–H159": 1.04, "F158–H159": 2.05, "Ge85–N99": 1.98}, "stiff_vibrations_per_cm": [1641, 3107, 3141], "bonded_neighbours_Å": {"Ge85": "F157 1.84, F158 1.84, N79 1.85, N94 1.87, N99 1.98", "N99": "H132 1.03, H159 1.04, Si72 1.77, Ge85 1.98", "F158": "Ge85 1.84", "H159": "N99 1.04"}, "bader_charges_e": {"Ge85": 2.37, "N99": -1.7, "F158": -0.76, "H159": 0.53, "sum over the atoms from the gas": -0.23}, "gap_eV": {"r²SCAN+rVV10": 3.95, "HSE06-D3(BJ)": 4.5}, "dipole_e_Å": 0.38}]}, "structures": {"about": "Positions in Å of the reacting groups and the atoms that hold them, with the vacuum along +z. The minima and saddles are r²SCAN+rVV10's. The slab is periodic in its plane, so two bonded atoms may be printed a cell apart.", "the path's start": "Si72 -1.17 2.37 11.59; N79 2.01 1.36 11.47; Ge85 1.64 2.26 12.98; N94 2.24 3.93 13.23; N99 -0.19 2.24 13.07; H132 -0.50 2.98 13.71; F157 2.33 1.39 14.34; F158 0.05 0.38 15.00; H159 -0.05 0.92 14.20", "the saddle": "Si72 -1.22 2.43 11.52; N79 1.96 1.32 11.53; Ge85 1.63 2.16 13.10; N94 2.22 3.87 13.22; N99 -0.25 2.47 13.03; H132 -0.49 3.30 13.60; F157 2.57 1.45 14.42; F158 0.31 0.51 14.28; H159 -0.42 1.60 13.61", "the path's end": "Si72 -1.24 2.46 11.49; N79 1.92 1.32 11.57; Ge85 1.54 2.01 13.25; N94 2.18 3.77 13.26; N99 -0.33 2.59 13.01; H132 -0.44 3.53 13.42; F157 2.87 1.38 14.35; F158 0.64 0.80 14.31; H159 -0.89 2.02 13.67"}, "notes_on_the_results": {"doubts": ["The path's start lies 0.61 eV above the adsorbed complex. No path up to it was converged, so a higher saddle may lie there."]}, "run_times": ["search for the lowest product with the learned potential PET-MAD and D3(BJ), 2 runs (159 atoms): 429 to 682 s each on 16 vCPUs (AMD EPYC, Intel Xeon).", "search for the step's paths with the learned potential PET-MAD and D3(BJ) (159 atoms): 2,705 s on 16 vCPUs (Intel Xeon).", "starts for a second search with the learned potential PET-MAD and D3(BJ) (159 atoms): 436 s on 8 vCPUs (AMD EPYC).", "searches for saddles and their ends with a learned potential, and not DFT (159 atoms): 28 s on one shared H100.", "single points on a second search's paths with the learned potential PET-MAD and D3(BJ) (159 atoms): 92 s on 4 vCPUs (AMD EPYC).", "first guesses at the step's saddles with the learned potential PET-MAD and D3(BJ) (159 atoms): 498 s on 16 vCPUs (AMD EPYC).", "relaxations with a learned potential, and not DFT (159 atoms): 13 s on one shared H100.", "checks of the proposed structures with the learned potential PET-MAD and D3(BJ) (159 atoms): 23 s on 8 vCPUs (AMD EPYC).", "search for adsorbed complexes with the learned potential PET-MAD and D3(BJ) (159 atoms): 928 s on 16 vCPUs (AMD EPYC).", "single points of a molecule or a capped cluster in HSE06-D3(BJ), ωB97M-V, r²SCAN+rVV10, in a triple-zeta basis, in PySCF, 5 runs (2 to 16 atoms): 10 to 151 s each on 8 vCPUs (AMD EPYC).", "CCSD(T) of a molecule or a capped cluster in a triple-zeta basis, with MP2 in a quadruple-zeta one, in PySCF, 4 runs (14 to 16 atoms): 246 to 693 s each on 16 vCPUs (AMD EPYC, Intel Xeon).", "CCSD(T) of a molecule or a capped cluster in a triple-zeta basis, with MP2 in a quadruple-zeta one, in PySCF (2 atoms): 10 s on 8 vCPUs (AMD EPYC)."]}